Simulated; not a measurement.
{"series": "Ions by the loss of CF2 from perfluorinated radicals, in the gas", "what_changes": "the carbon skeleton", "about": "These values are gathered from the members' own records, and the series may have further members that aren't given here. A pair of members is compared in the methods that have both. The methods disagree on it if two put it in opposite orders, each by more than any stated margin, and it's otherwise too close to tell if one is within that margin. Signs are counted likewise. A percentage is null where the mean size is within the margin. Agreement between methods doesn't show that they're right.", "quantities": [{"quantity": "the threshold at 0 K of dissociative attachment, with the electron on what is lost, in eV", "methods_and_checks": ["A threshold is the least energy that an electron has to bring for the parts at rest, with no barrier or resonance calculated, and a negative one means that the step gives out energy. Single points in PySCF, in a triple-zeta basis with diffuse functions (quadruple zeta for CCSD(T)), on ωB97X-D3(BJ) structures, with a shared spin–orbit shift and, unless the value is vertical, zero-point energy. A member may never have been made. Each ion has the lowest form that any start reached. Other isomers weren't searched for, and may lie lower. Thresholds of attachment aren't checked against measurements."], "members": [{"member": "e⁻ + C2F5 → CF3 + CF2⁻", "ωB97M-V": 2.23, "PBE0-D3(BJ)": 2.26, "r²SCAN-D4": 2.13, "B2GP-PLYP-D3(BJ)": 2.18, "CCSD(T)": 2.23}, {"member": "e⁻ + CF2CFCF2 → C2F3 + CF2⁻", "ωB97M-V": 3.12, "PBE0-D3(BJ)": 3.25, "r²SCAN-D4": 3.1, "B2GP-PLYP-D3(BJ)": 3.05, "CCSD(T)": 3.01}, {"member": "e⁻ + n-C3F7 → C2F5 + CF2⁻", "ωB97M-V": 2.07, "PBE0-D3(BJ)": 2.1, "r²SCAN-D4": 1.99, "B2GP-PLYP-D3(BJ)": 2.05}, {"member": "e⁻ + n-C4F9 → n-C3F7 + CF2⁻", "ωB97M-V": 2.0, "PBE0-D3(BJ)": 2.02, "r²SCAN-D4": 1.93, "B2GP-PLYP-D3(BJ)": 1.97}], "agreement": {"margin": 0.05, "all methods": {"on_each_member's_sign": {"agree": 4, "disagree": 0}, "on_each_pair's_order": {"agree": 6, "disagree": 0}}, "PBE0-D3(BJ) against ωB97M-V": {"on_each_member's_sign": {"agree": 4, "disagree": 0}, "on_each_pair's_order": {"agree": 6, "disagree": 0}, "mean_difference": 0.0525, "mean_absolute_difference_as_percent_of_the_mean_size": 2.2, "mean_absolute_difference_in_changes_between_members_as_percent_of_their_mean_size": 9.4}, "r²SCAN-D4 against ωB97M-V": {"on_each_member's_sign": {"agree": 4, "disagree": 0}, "on_each_pair's_order": {"agree": 6, "disagree": 0}, "mean_difference": -0.0675, "mean_absolute_difference_as_percent_of_the_mean_size": 2.9, "mean_absolute_difference_in_changes_between_members_as_percent_of_their_mean_size": 7.1}, "B2GP-PLYP-D3(BJ) against ωB97M-V": {"on_each_member's_sign": {"agree": 4, "disagree": 0}, "on_each_pair's_order": {"agree": 6, "disagree": 0}, "mean_difference": -0.0425, "mean_absolute_difference_as_percent_of_the_mean_size": 1.8, "mean_absolute_difference_in_changes_between_members_as_percent_of_their_mean_size": 4.8}, "CCSD(T) against ωB97M-V": {"on_each_member's_sign": {"agree": 2, "disagree": 0}, "on_each_pair's_order": {"agree": 1, "disagree": 0}, "mean_difference": -0.055, "mean_absolute_difference_as_percent_of_the_mean_size": 2.1, "mean_absolute_difference_in_changes_between_members_as_percent_of_their_mean_size": 12.4}}}, {"quantity": "the threshold at 0 K of dissociative ionisation, in eV", "methods_and_checks": ["A threshold is the least energy that an electron has to bring for the parts at rest, with no barrier or resonance calculated, and a negative one means that the step gives out energy. Single points in PySCF, in a triple-zeta basis with diffuse functions (quadruple zeta for CCSD(T)), on ωB97X-D3(BJ) structures, with a shared spin–orbit shift and, unless the value is vertical, zero-point energy. A member may never have been made. Each ion has the lowest form that any start reached. Other isomers weren't searched for, and may lie lower. The check that follows covers only the members that are marked as within it. On 16 measured thresholds of dissociative ionisation (of halomethanes, three hydrides and three carbonyls), ωB97M-V is off by a mean of 0.25 eV (2.1%), which passes the limit of 3% that was set beforehand, as do its trends."], "members": [{"member": "e⁻ + C2F5 → CF3⁺ + CF2 + 2 e⁻", "ωB97M-V": 11.29, "PBE0-D3(BJ)": 11.66, "r²SCAN-D4": 11.68, "B2GP-PLYP-D3(BJ)": 11.49, "CCSD(T)": 11.41}, {"member": "e⁻ + CF2CFCF2 → C2F3⁺ + CF2 + 2 e⁻", "note": "The singlet of C2F3⁺ lies too close to its triplet to be sure of its spin.", "ωB97M-V": 13.14, "PBE0-D3(BJ)": 13.4, "r²SCAN-D4": 13.24, "B2GP-PLYP-D3(BJ)": 13.22, "CCSD(T)": 13.26}, {"member": "e⁻ + n-C3F7 → C2F5⁺ + CF2 + 2 e⁻", "ωB97M-V": 11.36, "PBE0-D3(BJ)": 11.72, "r²SCAN-D4": 11.73, "B2GP-PLYP-D3(BJ)": 11.58}, {"member": "e⁻ + n-C4F9 → n-C3F7⁺ + CF2 + 2 e⁻", "ωB97M-V": 11.19, "PBE0-D3(BJ)": 11.52, "r²SCAN-D4": 11.54, "B2GP-PLYP-D3(BJ)": 11.41}], "agreement": {"margin": 0.05, "all methods": {"on_each_member's_sign": {"agree": 4, "disagree": 0}, "on_each_pair's_order": {"agree": 5, "disagree": 0, "too_close_to_tell": 1}}, "PBE0-D3(BJ) against ωB97M-V": {"on_each_member's_sign": {"agree": 4, "disagree": 0}, "on_each_pair's_order": {"agree": 6, "disagree": 0}, "mean_difference": 0.33, "mean_absolute_difference_as_percent_of_the_mean_size": 2.8, "mean_absolute_difference_in_changes_between_members_as_percent_of_their_mean_size": 6.1}, "r²SCAN-D4 against ωB97M-V": {"on_each_member's_sign": {"agree": 4, "disagree": 0}, "on_each_pair's_order": {"agree": 5, "disagree": 0, "too_close_to_tell": 1}, "mean_difference": 0.303, "mean_absolute_difference_as_percent_of_the_mean_size": 2.6, "mean_absolute_difference_in_changes_between_members_as_percent_of_their_mean_size": 15.0}, "B2GP-PLYP-D3(BJ) against ωB97M-V": {"on_each_member's_sign": {"agree": 4, "disagree": 0}, "on_each_pair's_order": {"agree": 6, "disagree": 0}, "mean_difference": 0.18, "mean_absolute_difference_as_percent_of_the_mean_size": 1.5, "mean_absolute_difference_in_changes_between_members_as_percent_of_their_mean_size": 7.4}, "CCSD(T) against ωB97M-V": {"on_each_member's_sign": {"agree": 2, "disagree": 0}, "on_each_pair's_order": {"agree": 1, "disagree": 0}, "mean_difference": 0.12, "mean_absolute_difference_as_percent_of_the_mean_size": 1.0, "mean_absolute_difference_in_changes_between_members_as_percent_of_their_mean_size": 0.0}}}, {"quantity": "the threshold at 0 K of dissociative attachment, with the electron on what remains, in eV", "methods_and_checks": ["A threshold is the least energy that an electron has to bring for the parts at rest, with no barrier or resonance calculated, and a negative one means that the step gives out energy. Single points in PySCF, in a triple-zeta basis with diffuse functions (quadruple zeta for CCSD(T)), on ωB97X-D3(BJ) structures, with a shared spin–orbit shift and, unless the value is vertical, zero-point energy. A member may never have been made. Each ion has the lowest form that any start reached. Other isomers weren't searched for, and may lie lower. Thresholds of attachment aren't checked against measurements."], "members": [{"member": "e⁻ + C2F5 → CF3⁻ + CF2", "ωB97M-V": 0.54, "PBE0-D3(BJ)": 1.08, "r²SCAN-D4": 1.05, "B2GP-PLYP-D3(BJ)": 0.77, "CCSD(T)": 0.61}, {"member": "e⁻ + CF2CFCF2 → C2F3⁻ + CF2", "ωB97M-V": 0.85, "PBE0-D3(BJ)": 1.44, "r²SCAN-D4": 1.43, "B2GP-PLYP-D3(BJ)": 0.97, "CCSD(T)": 0.77}, {"member": "e⁻ + n-C3F7 → C2F5⁻ + CF2", "ωB97M-V": 0.28, "PBE0-D3(BJ)": 0.8, "r²SCAN-D4": 0.79, "B2GP-PLYP-D3(BJ)": 0.49}, {"member": "e⁻ + n-C4F9 → n-C3F7⁻ + CF2", "ωB97M-V": 0.11, "PBE0-D3(BJ)": 0.62, "r²SCAN-D4": 0.62, "B2GP-PLYP-D3(BJ)": 0.32}], "agreement": {"margin": 0.05, "all methods": {"on_each_member's_sign": {"agree": 4, "disagree": 0}, "on_each_pair's_order": {"agree": 6, "disagree": 0}}, "PBE0-D3(BJ) against ωB97M-V": {"on_each_member's_sign": {"agree": 4, "disagree": 0}, "on_each_pair's_order": {"agree": 6, "disagree": 0}, "mean_difference": 0.54, "mean_absolute_difference_as_percent_of_the_mean_size": 121.3, "mean_absolute_difference_in_changes_between_members_as_percent_of_their_mean_size": 10.5}, "r²SCAN-D4 against ωB97M-V": {"on_each_member's_sign": {"agree": 4, "disagree": 0}, "on_each_pair's_order": {"agree": 6, "disagree": 0}, "mean_difference": 0.527, "mean_absolute_difference_as_percent_of_the_mean_size": 118.5, "mean_absolute_difference_in_changes_between_members_as_percent_of_their_mean_size": 8.5}, "B2GP-PLYP-D3(BJ) against ωB97M-V": {"on_each_member's_sign": {"agree": 4, "disagree": 0}, "on_each_pair's_order": {"agree": 6, "disagree": 0}, "mean_difference": 0.193, "mean_absolute_difference_as_percent_of_the_mean_size": 43.3, "mean_absolute_difference_in_changes_between_members_as_percent_of_their_mean_size": 13.3}, "CCSD(T) against ωB97M-V": {"on_each_member's_sign": {"agree": 2, "disagree": 0}, "on_each_pair's_order": {"agree": 1, "disagree": 0}, "mean_difference": -0.005, "mean_absolute_difference_as_percent_of_the_mean_size": 10.8, "mean_absolute_difference_in_changes_between_members_as_percent_of_their_mean_size": 48.4}}}]}